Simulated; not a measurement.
{"formula": "SrCu6Ga6", "space_group": "Immm", "property": "relaxed structure and formation energy", "method": {"name": "r²SCAN", "program": "dft", "known_error": "On alloys and other crystals with few anions or none in our tests, it missed measured formation enthalpies by 0.05 eV per atom and volumes by 1.5% on average. Its competing phases and elements may have used any of our builds. Put on one zero, their energies agreed within 0.13 meV per atom in nine of ten, but about one magnetic run in fifty ended in another state."}, "notes": ["A learned potential took the relaxation's first steps, and DFT finished it. No distortion of lower symmetry was looked for, except any that an order of spins or orbitals brings, so the crystal may be unstable against one.", "The hull is built from a list of measured and predicted phases of these elements, in the same method. Most of those were relaxed by a learned potential and then loosely by DFT, which in a few left the potential's cell as it was.", "In our tests the cohesive energies of 22 transition metals missed by 0.4 eV per atom on average, and a compound carries its elements' errors in proportion.", "The states at the Fermi level are averaged over about 0.1 eV.", "A label such as Cu1 counts that element's sites, in the structure's order.", "The formation energy is relative to fcc Sr (ferromagnetic in r²SCAN, unlike the real metal; the moments lower that metal by about 8 meV per Sr atom), fcc Cu and α-Ga.", "Our list of phases has no other structure of this formula, so none was compared."], "values": {"formation_energy_eV_per_atom": -0.208, "energy_above_hull_meV_per_atom": 42, "cohesive_energy_eV_per_atom": 3.45, "band_gap_eV": 0.0, "states_at_fermi_level_per_eV_per_atom": 0.29, "unenhanced_sommerfeld_coefficient_mJ_per_K2_per_mol_of_atoms": 0.69, "density_g_per_cm3": 7.63, "volume_Å3_per_atom": 14.85, "magnetic_order": "none", "dimensions_of_bonding": 3, "is_polar": false, "nearest_neighbours_Å": {"Cu–Cu": 2.53, "Cu–Ga": 2.53, "Ga–Ga": 2.61, "Sr–Ga": 3.03}, "neighbours": {"Sr": "8 Ga (2 at 3.03, 2 at 3.10 and 4 at 3.13 Å) and 12 Cu (4 at 3.27 and 8 at 3.34 Å)", "Cu1": "4 Cu at 2.54 Å, 6 Ga (2 at 2.61, 2 at 2.71 and 2 at 2.77 Å) and 2 Sr at 3.27 Å [distorted icosahedron]", "Cu2": "4 Cu (2 at 2.53 and 2 at 2.54 Å), 6 Ga (2 at 2.53, 2 at 2.66 and 2 at 2.68 Å) and 2 Sr at 3.34 Å [icosahedron]", "Ga1": "7 Ga (1 at 2.61, 2 at 2.88 and 4 at 3.13 Å), 6 Cu (4 at 2.68 and 2 at 2.71 Å) and 1 Sr at 3.03 Å", "Ga2": "6 Cu (2 at 2.61 and 4 at 2.66 Å), 7 Ga (1 at 2.61, 2 at 2.83 and 4 at 3.13 Å) and 1 Sr at 3.10 Å", "Ga3": "6 Cu (4 at 2.53 and 2 at 2.77 Å), 4 Ga (2 at 2.83 and 2 at 2.88 Å) and 2 Sr at 3.13 Å [distorted icosahedron]"}, "lowest_mixture_of_other_formulas": [{"formula": "Cu9Ga4", "space_group": "P-43m", "share_of_atoms": 0.5, "formation_energy_eV_per_atom": -0.118, "structure_is_from": "the Materials Project"}, {"formula": "SrGa4", "space_group": "I4/mmm", "share_of_atoms": 0.321, "formation_energy_eV_per_atom": -0.479, "structure_is_from": "the Materials Project"}, {"formula": "SrCu9Ga4", "space_group": "I4/mcm", "share_of_atoms": 0.179, "formation_energy_eV_per_atom": -0.21, "structure_is_from": "Alexandria"}], "energy_above_that_mixture_meV_per_atom": 42}, "structure": {"cell": {"a": 5.065, "b": 8.659, "c": 8.802}, "sites": [["Sr", "2a", 0, 0, 0], ["Cu", "4h", 0, 0.2603, 0.5], ["Cu", "8k", 0.25, 0.25, 0.25], ["Ga", "4g", 0, 0.3494, 0], ["Ga", "4i", 0, 0, 0.3517], ["Ga", "4j", 0.5, 0, 0.2088]], "relaxed_in": "r²SCAN", "before_relaxation": {"source": "a calculated one from the Alexandria database", "space_group": "Immm", "cell": {"a": 5.169, "b": 8.732, "c": 8.888}, "sites": [["Sr", "2a", 0, 0, 0], ["Cu", "4h", 0, 0.2638, 0.5], ["Cu", "8k", 0.25, 0.25, 0.25], ["Ga", "4g", 0, 0.3497, 0], ["Ga", "4i", 0, 0, 0.3521], ["Ga", "4j", 0.5, 0, 0.2038]]}}, "notes_on_the_results": {"notes": ["The relaxed crystal is itself among the listed phases, one from Alexandria.", "No lower state came from starting with parallel spins."]}, "run_times": {"relaxation_and_ground_state": ["The learned potential PET-MAD, first guess at the structure, which DFT may not use (13 atoms): 14 s on 4 vCPUs (AMD EPYC).", "r²SCAN single point, 5 runs (13 atoms): from 10 s (45 k-points, spin-polarised) to 22 s (500 k-points) on 4 vCPUs, summing to 76 s.", "r²SCAN relaxation (13 atoms, 180 k-points, 5 steps): 59 s on 4 vCPUs (Intel Xeon Platinum 8375C).", "r²SCAN single point with band energies (13 atoms, 256 k-points, bands at 228 k-points): 36 s on 4 vCPUs (AMD EPYC 9R45).", "Together these used 12 vCPU-minutes."]}}